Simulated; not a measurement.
{"formula": "PrZn", "space_group": "Pm-3m", "property": "orbital make-up of the electronic states", "method": {"name": "r²SCAN, with Löwdin's projections of the states", "program": "our DFT code", "known_error": "In our tests on 61 crystals, our DFT code and VASP agreed within 0.05 eV on a centre and 1 point on a share nine times in ten, but another choice of orbitals often changes a share by 10 to 60% of itself, and typically moves a centre by 0.1 eV, or by 0.3 for an early metal's d and 0.7 for a metal's p."}, "notes": ["Our DFT code projects the states on free atoms' orbitals, made orthogonal by Löwdin's method, and our own script averages over energy, so counts and shares are approximate.", "A shell's centre is the mean energy of the middle 80% of its filled states, over all its element's atoms, and its marks are the means around their 10% and 90% points. Its count includes its share of the bonds, so a formally empty shell has one too.", "In our tests against measurement (in arXiv:1505.05245 and arXiv:2007.11150), r²SCAN put the d states of Zn and Cd 1.6 to 3.2 eV too high.", "Energies are from the Fermi level, and states are counted down to −17 eV. A shell may have gaps between its marks, so its centre is a mean and needn't be a level. Weight in a distant band can pull a mark far out, and the centre too.", "Densities of states are of both spins, and are converged to about 5%, except beside narrow peaks and in dips. Those at the Fermi level are averaged over about 0.1 eV, so beside a steep edge they take in its tail.", "The rest of the states lies in shells that aren't named, such as most elements' outer s, or in no orbital, as between the atoms. Most metals' empty p shells aren't projected on, so their neighbours' counts and shares take in part of that weight.", "The d shell of Pr is wide enough to take in part of the neighbours' states, so its weight in the filled states and at the Fermi level can be too high.", "The remaining notes are on the crystal's structure and ground state.", "Pr is calculated as trivalent, with its 4f electrons held in the core, so their moment and levels are left out. Its PAW file is pslibrary's, regenerated with an added f projector that was set by agreement with VASP."], "structure": {"cell": {"a": 3.701}, "sites": [["Pr", "1a", 0, 0, 0], ["Zn", "1b", 0.5, 0.5, 0.5]], "relaxed_in": "r²SCAN", "starting_structure": "a measured one from the Crystallography Open Database"}, "values": {"filled_shells": {"Pr 5d": {"electrons_per_atom": 2.7, "centre_eV": -1.55, "lower_mark_eV": -4.4, "upper_mark_eV": -0.2}, "Zn 3d": {"electrons_per_atom": 9.9, "centre_eV": -7.23, "lower_mark_eV": -7.3, "upper_mark_eV": -7.1}}, "states_at_the_fermi_level_per_eV_per_atom": 1.03, "mean_states_per_eV_per_atom_in_ranges_from_the_fermi_level": {"−1.5 to 0 eV": 0.8, "−0.3 to 0 eV": 0.89, "0 to 0.3 eV": 1.11, "0 to 1.5 eV": 0.79}, "shares_at_the_fermi_level_percent": {"Pr 5d": 82, "Zn 3d": 1, "the rest": 17}, "states_at_the_fermi_level_per_eV_per_atom_of_its_element": {"Pr 5d": 1.68, "Zn 3d": 0.019}}, "ground_state": {"method": "r²SCAN", "program": "our DFT code", "energy_above_hull_meV_per_atom": 0, "magnetic_order_without_4f_moments": "none"}, "notes_on_the_results": {"notes": ["Within 1.5 eV of the Fermi level the density of states, per eV and atom and averaged over about 0.1 eV, is highest (1.42) at +1.30 eV. Within 1.5 eV of the Fermi level it is lowest (0.14) at +0.70 eV."]}, "run_times": {"this_property": ["Our DFT code, r²SCAN single point with density of states (2 atoms, 10×10×10 k-mesh, 18×18×18 k-mesh for the density of states): 7 s on 4 vCPUs (AMD EPYC)."]}}